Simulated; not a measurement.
{"formula": "BaAl2As2", "space_group": "P2_1/c", "property": "Seebeck coefficient against doping and temperature", "of": {"carriers": "holes"}, "method": {"name": "Boltzmann equation at a constant relaxation time, on HSE06's bands with spin–orbit coupling, as our own script fitted them to its levels and r²SCAN's", "program": "The DFT code and BoltzTraP2 26.3.1", "known_error": "In our only tests with gaps over 1 eV in r²SCAN, on three oxides and TiCoSb, whose gaps reach 2.2 eV, it fell short of all 14 measured coefficients, typically by a third. Our checks add no k-points between the lines that a note describes, so a value can occasionally be off by several times what they show, above all where many bands cross near an edge, as in a supercell."}, "notes": ["Each mass is that of one parabolic band with as many holes and the same conductivity or Seebeck coefficient.", "The values without an axis are for grains of all orientations side by side. In so low a symmetry the axes are the conductivity's principal ones, which are found anew at each doping and temperature.", "While one sign of carrier conducts, the coefficient depends on how the relaxation time changes with energy, and not on its length. The second set of values has scattering in proportion to the density of states, which in doped crystals missed measurements by more, nearly always falling short, and sometimes had the wrong sign.", "The highest power factor is sought among the dopings of 10¹⁷ to 10²¹ per cm³ that give the coefficient the carriers' own sign, and leave the Fermi level within 0.5 eV of the gap.", "Doping only moves the Fermi level in the static crystal's bands, which is crude at 10²¹ per cm³. Phonon drag and polarons are left out, and whether the crystal can be so doped or so heated isn't calculated.", "The remaining notes are on the crystal's structure and ground state.", "The gap in r²SCAN+rVV10 is typically 20 to 30% too narrow, by our tests."], "structure": {"cell": {"a": 7.598, "b": 9.882, "c": 7.598, "beta": 115.22}, "sites": [["Ba", "4e", 0.0851, 0.096, 0.2771], ["Al", "4e", 0.4402, 0.7108, 0.8755], ["Al", "4e", 0.4413, 0.0062, 0.7662], ["As", "4e", 0.2315, 0.6827, 0.0545], ["As", "4e", 0.2895, 0.1172, 0.9644]], "relaxed_in": "r²SCAN+rVV10", "starting_structure": "a guess, made by putting other elements into another crystal's structure, and relaxing or resizing it with learned potentials"}, "values": {"net_doping_per_cm3": [1e+18, 1e+19, 1e+20, 1e+21], "seebeck_coefficient_microvolt_per_K": {"300 K": [547, 351, 168, 38], "600 K": [634, 436, 242, 78], "900 K": [683, 485, 289, 112]}, "seebeck_coefficient_with_scattering_by_density_of_states_microvolt_per_K": {"300 K": [485, 290, 119, 2], "600 K": [582, 384, 193, 28], "900 K": [631, 434, 239, 62]}, "seebeck_coefficient_by_axis_microvolt_per_K": {"best conducting": {"300 K": [548, 352, 168, 34], "600 K": [628, 430, 235, 71], "900 K": [673, 475, 279, 104]}, "second": {"300 K": [541, 345, 163, 42], "600 K": [633, 435, 242, 91], "900 K": [690, 492, 297, 128]}, "third": {"300 K": [null, null, null, 39], "600 K": [644, 446, 252, 73], "900 K": [689, 492, 295, 102]}}, "conductivity_over_relaxation_time_1e18_per_ohm_m_s": {"300 K": [0.04, 0.39, 3.6, 21], "600 K": [0.03, 0.3, 2.8, 20], "900 K": [0.024, 0.24, 2.3, 17]}, "conductivity_over_relaxation_time_by_axis_1e18_per_ohm_m_s": {"best conducting": {"300 K": [0.05, 0.49, 4.5, 26], "600 K": [0.037, 0.37, 3.5, 23], "900 K": [0.028, 0.28, 2.7, 19]}, "second": {"300 K": [0.042, 0.42, 3.7, 21], "600 K": [0.031, 0.31, 2.9, 20], "900 K": [0.025, 0.25, 2.4, 19]}, "third": {"300 K": [null, null, null, 17], "600 K": [0.022, 0.22, 2.1, 15], "900 K": [0.018, 0.18, 1.7, 13]}}, "undoped_seebeck_coefficient_microvolt_per_K": {"900 K": -168}, "undoped_seebeck_coefficient_with_scattering_by_density_of_states_microvolt_per_K": {"900 K": -334}, "undoped_seebeck_coefficient_by_axis_microvolt_per_K": {"best conducting": {"900 K": -237}, "second": {"900 K": null}, "third": {"900 K": null}}, "undoped_conductivity_over_relaxation_time_1e18_per_ohm_m_s": {"900 K": 0.00089}, "undoped_conductivity_over_relaxation_time_by_axis_1e18_per_ohm_m_s": {"best conducting": {"900 K": 0.0012}, "second": {"900 K": 0.0009}, "third": {"900 K": 0.00061}}, "undoped_carriers_of_each_sign_per_cm3": {"900 K": 1.6e+16}, "fermi_level_below_the_valence_band_top_eV": {"300 K": [-0.1, -0.04, 0.03, 0.19], "600 K": [-0.27, -0.15, -0.02, 0.17], "900 K": [-0.45, -0.27, -0.09, 0.14]}, "conductivity_mass_in_electron_masses": {"300 K": [0.71, 0.72, 0.79, 1.3], "600 K": [0.94, 0.95, 0.99, 1.4], "900 K": [1.2, 1.2, 1.2, 1.7]}, "seebeck_mass_in_electron_masses": {"300 K": [1.5, 1.5, 1.6, 1.3], "600 K": [1.5, 1.5, 1.5, 1.4], "900 K": [1.5, 1.5, 1.4, 1.4]}, "highest_power_factor_over_relaxation_time_1e10_W_per_m_K2_s": {"300 K": 10, "600 K": 19, "900 K": 26}, "doping_at_that_power_factor_per_cm3": {"300 K": 1e+20, "600 K": 2e+20, "900 K": 4e+20}, "seebeck_coefficient_at_that_power_factor_microvolt_per_K": {"300 K": 160, "600 K": 172, "900 K": 178}, "gap_of_these_bands_eV": 1.51}, "ground_state": {"method": "r²SCAN+rVV10", "program": "dft", "energy_above_hull_meV_per_atom": 13, "magnetic_order": "none"}, "notes_on_the_results": {"notes": ["The bands are r²SCAN's, corrected by a fit to HSE06's own levels at 36 k-points. Near the edges the fit misses a point that is left out of it by about 3 meV, on average.", "The bands have a gap of 1.51 eV, against a gap of 1.29 eV in r²SCAN with spin–orbit coupling.", "Within 0.3 eV of their top, the valence bands have maxima at a point near k = (0.15, 0.28, −0.15) (4 valleys) and at the zone-boundary point k = (0, 0, 0.5) (one valley, 0.28 eV lower). Here k is in the reciprocal axes of the conventional cell. Valleys with a barrier of under 15 meV between them count as one. Where two bands cross, the interpolation can make the crossing look like a valley.", "The sums count the calculated bands' states within 1.2 eV of the band edges, with BoltzTraP2's limit on the Fermi function's argument (fd._FD_XMAX) set to 60. For the second set, our script finds the mean squared velocity at each energy in bins of 0.005 meV, on up to eight randomly shifted k-meshes.", "BoltzTraP2 interpolated the bands from 787 k-points that symmetry leaves distinct, and misses further points near the edges by about 1 meV. The crystal's lattice planes lie up to 9.9 Å apart, so each k-point near a band edge was put on a line of 12 across the zone, at right angles to those planes. As a check, the sums were repeated with lines of half as many, and with a Fourier series that is smoother from one line to the next, each time with other random shifts. That changes the given tables of Seebeck coefficients and conductivities by 5% or less, with a coefficient's size taken as at least 86 μV/K and at most 500. Any that it changes by over 5%, or doesn't give, is null, as is an axis's coefficient wherever its conductivity is. So is any mass or power factor that rests on one, or itself changes by over 10%, or whose best doping isn't settled.", "The undoped values hang on the gap, and the coefficient above all on the assumption that electrons and holes have the same relaxation time. At 900 K they hold only for a perfect crystal, since a real one's defects can outnumber so few carriers. At 300 and 600 K so few carriers cross the gap that they aren't given."]}, "run_times": {"this_property": ["r²SCAN single point (20 atoms, 3×3×3 k-mesh): 14 s on 4 vCPUs (AMD EPYC).", "r²SCAN single point (20 atoms, 90 k-points): 13 s on 16 vCPUs (AMD EPYC).", "r²SCAN single point with band energies, 2 runs (20 atoms, 3×3×3 k-mesh): 15 s (bands at 72 k-points) and 19 s (bands at 56 k-points) on 16 vCPUs (AMD EPYC).", "r²SCAN single point with band energies (20 atoms, 3×3×3 k-mesh, bands at 10 k-points): 20 s on 4 vCPUs (AMD EPYC).", "r²SCAN+SOC single point with band energies, 10 runs (20 atoms, 3×3×3 k-mesh): from 30 s (bands at 6 k-points) to 2.1 min (bands at 65 k-points) on 16 vCPUs (Intel Xeon), summing to 13 min.", "Gaussian-process model of a hybrid's correction to the bands, 3 runs: 2 to 3 s each on 4 vCPUs (AMD EPYC), summing to 7 s.", "HSE06+SOC single point with band energies, 3 runs (20 atoms, 8 k-points, light settings): from 2.4 min to 3.9 min (both of those: bands at 9 k-points) on 32 vCPUs (Intel Xeon), summing to 9.3 min.", "r²SCAN+SOC single point with band energies, 5 runs (20 atoms, 3×3×3 k-mesh): from 2.0 min (bands at 78 k-points) to 4.4 min (bands at 77 k-points) on 16 vCPUs (Intel Xeon), summing to 13 min.", "BoltzTraP2, band interpolation and Boltzmann transport, 3 runs (20 atoms, 14 bands): from 12 s to 14 s (both of those: 787 irreducible k-points) on 4 vCPUs (AMD EPYC), summing to 40 s.", "BoltzTraP2, band interpolation and search for valleys (20 atoms, 14 bands, 407 irreducible k-points): 3 s on 4 vCPUs (AMD EPYC).", "Together these used 12 vCPU-hours."]}}